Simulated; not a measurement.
{"formula": "Ba2MgWO6", "space_group": "Fm-3m", "property": "relaxed structure and ground state", "method": {"name": "PBE+D3", "program": "dft", "in_general": "The crystal is relaxed with density functional theory in a plane-wave PAW code, using PBE+D3, with spin. That is PBE, a GGA functional, with the D3(BJ) correction for dispersion forces. DFT starts from a learned potential's guess (PET-MAD or PET-OMat) where that lies near the starting structure, and from the starting structure too where the guess goes far. A few collinear magnetic orders are tried wherever a moment survives, and the relaxation keeps the starting symmetry unless such an order lowers it. All this is at 0 K, for perfectly ordered crystals, without zero-point energy, spin–orbit coupling or a Hubbard U."}, "values": {"volume_Å3_per_atom": 13.35, "density_g_per_cm3": 7.2, "formation_energy_eV_per_atom": -2.836, "band_gap_eV": 2.93, "least_direct_gap_eV": 2.98, "magnetic_order": "none"}, "structure": {"cell": {"a": 8.113}, "sites": [["Ba", "8c", 0.25, 0.25, 0.25], ["Mg", "4a", 0, 0, 0], ["W", "4b", 0.5, 0.5, 0.5], ["O", "24e", 0.261, 0, 0]], "relaxed_in": "PBE+D3", "starting_structure": "a measured one from the Crystallography Open Database", "before_relaxation": {"space_group": "Fm-3m", "cell": {"a": 8.108}, "sites": [["Ba", "8c", 0.25, 0.25, 0.25], ["Mg", "4a", 0, 0, 0], ["W", "4b", 0.5, 0.5, 0.5], ["O", "24e", 0.262, 0, 0]]}}, "measured": ["Measured at an unlisted temperature: a = 8.108 Å (Day et al., Journal of Solid State Chemistry, 2011; COD 1563080). The relaxed volume is 0.2% larger. In the measured cell, the relaxed fractional coordinates put every atom within 0.01 Å of its measured place."], "notes_on_the_results": {"notes": ["Relaxed Ba₂MgWO₆: space group Fm-3m, 10 atoms in the primitive cell, 13.35 Å³ per atom, 7.20 g/cm³", "Neighbours: Ba has 12 O at 2.87 Å [BaO₁₂ cuboctahedron]. Mg has 6 O at 2.12 Å [MgO₆ octahedron]. W has 6 O at 1.94 Å [WO₆ octahedron]. O has 1 W at 1.94 Å, 1 Mg at 2.12 Å and 4 Ba at 2.87 Å. The shortest Ba–Mg distance is 3.51 Å and Ba–W 3.51 Å.", "Formation energy: −2.836 eV per atom, from bcc Ba (space group Im-3m), hcp Mg (space group P6_3/mmc), bcc W (space group Im-3m) and O₂ molecules.", "Magnetism: no moments survive from a start with parallel spins.", "Band gap (PBE+D3): 2.93 eV, indirect, from Γ to X. The least direct gap is 2.98 eV, at X."]}, "run_times": {"this_calculation": ["PBE+D3 single point, 2 runs (10 atoms): 3 s (7×7×7 k-mesh) and 7 s (4×4×4 k-mesh, spin-polarised) on 4 vCPUs (Intel Xeon).", "PBE+D3 relaxation (10 atoms, 4×4×4 k-mesh, 5 steps): 7 s on 4 vCPUs (Intel Xeon).", "PBE+D3 single point with band energies, 3 runs (10 atoms, 4×4×4 k-mesh): from 3 s (bands at 12 k-points) to 4 s (bands at 33 k-points) on 4 vCPUs (Intel Xeon), summing to 10 s.", "s-dftd3, D3 dispersion energies at several volumes (10 atoms): 2 s on 4 vCPUs (AMD EPYC).", "Together these used 1.9 vCPU-minutes."]}}